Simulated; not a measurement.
{"material": "amorphous In₆₈Sn₂₆W₆ oxide", "nominal_atomic_percent": {"In": 25.0, "O": 63.24, "Sn": 9.56, "W": 2.21}, "how_its_cells_were_made": "The learned potential PET-MAD-S 1.6 cooled 6 melts of about 102 atoms (starting temperature 3200 to 3800 K) at 73 to 230 K/ps, with its pressure corrected to DFT's, to 45% of their starting temperature, and then to 300 K in a few ps. VASP, in r²SCAN+rVV10 without spin, then relaxed each glass's atoms and volume at 0 K. Springs kept the hot anions from pairing. So fast a quench leaves more disorder than a real glass has, and the composition may really crystallise or unmix.", "cell": "Number 3 of 6. One cell's values scatter about the glass's.", "atoms_in_the_cell": {"In": 24, "O": 63, "Sn": 9, "W": 3}, "structure": {"method": "A learned potential's quench, last relaxed in r²SCAN+rVV10 by our DFT code.", "cubic_cell_side_angstrom": 10.88, "positions_angstrom": {"In": [[1.61, 4.85, 9.9], [0.2, 0.73, 4.64], [9.04, 8.21, 7.21], [3.18, 9.57, 10.35], [8.97, 1.72, 2.28], [7.06, 2.88, 9.95], [1.08, 3.75, 3.48], [4.63, 6.74, 0.76], [2.33, 10.87, 7.39], [5.23, 4.12, 7.03], [3.75, 1.46, 4.59], [5.52, 1.01, 2.05], [6.82, 6.61, 5.84], [7.95, 7.02, 2.38], [3.26, 6.42, 5.43], [10.23, 9.67, 1.99], [5.1, 9.38, 6.1], [1.78, 3.64, 6.66], [7.89, 9.83, 4.43], [5.77, 4.21, 3.67], [10.05, 1.22, 7.84], [3.8, 3.78, 1.11], [1.06, 7.0, 1.31], [8.93, 4.15, 4.47]], "O": [[10.56, 3.03, 6.94], [7.95, 9.08, 2.44], [5.06, 5.21, 2.06], [10.19, 2.56, 3.88], [0.35, 0.65, 9.54], [9.31, 10.06, 8.24], [8.44, 0.5, 6.07], [9.47, 10.88, 3.55], [1.94, 2.89, 1.83], [8.44, 2.99, 0.67], [4.52, 8.06, 9.99], [10.73, 0.84, 1.45], [8.13, 1.53, 8.72], [8.22, 5.69, 0.83], [2.52, 5.61, 0.91], [9.07, 9.47, 0.19], [0.08, 3.37, 10.39], [10.77, 5.92, 10.74], [8.8, 6.18, 6.64], [2.82, 0.66, 0.07], [5.28, 2.22, 0.2], [1.8, 2.09, 4.83], [2.41, 6.69, 9.32], [7.04, 8.81, 7.28], [5.54, 2.73, 8.52], [5.9, 0.42, 6.8], [6.14, 5.89, 7.72], [6.84, 9.94, 9.79], [6.23, 0.39, 4.08], [1.14, 9.79, 3.55], [10.31, 7.74, 8.78], [5.15, 5.48, 5.2], [3.22, 8.46, 1.57], [0.44, 0.13, 6.57], [3.36, 5.05, 7.39], [6.57, 7.78, 0.87], [4.02, 10.74, 8.74], [7.56, 5.68, 3.91], [0.52, 5.25, 7.92], [5.23, 2.76, 5.45], [3.86, 8.26, 4.36], [7.87, 3.59, 6.29], [1.61, 9.24, 8.65], [4.51, 2.61, 2.9], [9.53, 8.45, 5.18], [2.75, 2.07, 7.68], [1.74, 7.26, 3.35], [3.65, 10.77, 2.99], [7.46, 2.79, 3.65], [5.34, 10.08, 1.02], [10.13, 7.5, 2.51], [0.87, 8.96, 0.47], [4.77, 5.26, 10.14], [10.27, 4.39, 2.03], [2.39, 4.62, 4.87], [10.65, 5.27, 4.6], [3.4, 10.55, 5.63], [7.48, 0.49, 1.35], [4.01, 7.76, 7.01], [1.33, 7.43, 6.01], [6.46, 8.35, 4.78], [8.6, 4.37, 9.38], [2.74, 3.13, 10.2]], "Sn": [[10.63, 9.58, 9.74], [1.14, 1.79, 0.27], [3.99, 1.77, 9.39], [7.35, 10.69, 8.01], [4.42, 6.56, 8.63], [9.41, 4.54, 7.6], [1.18, 7.29, 7.96], [6.97, 1.73, 5.48], [0.03, 7.23, 4.43]], "W": [[9.55, 4.58, 0.4], [7.06, 9.59, 0.66], [2.85, 9.17, 3.21]]}}, "density": {"method": "The volume that VASP's r²SCAN+rVV10 gave after the learned potential's quench.", "known_error": "It was 4% from the measured density (root mean square) in 45 oxide glasses and dense films.", "g_per_cm3": 6.94}, "thermal_conductivity": {"method": "Calculated by the harmonic theory of Allen and Feldman, in r²SCAN+rVV10 without spin, by our plane-wave PAW DFT code. That relaxed the cell's atoms again at its volume, to 0.003 eV/Å, and found its force constants by perturbation theory, at 500 eV and Γ. They were interpolated to 4×4×4 wavevectors, with the long-ranged forces of the Born charges. A mode's diffusivity sums its couplings to the others by the heat flux, and we gave that sum's delta function a Gaussian's standard deviation of 1 meV, which is four spacings of the lower half of the modes. The modes have Bose–Einstein statistics, and the structure is frozen at every temperature. Anharmonicity, the long free paths of sound waves, any electrons' heat and a film's interfaces are left out.", "known_error": "It usually reads low, and it failed its check on films. For about 55 bulk oxide glasses at room temperature, it gave a median 0.8 of the measured value, and 0.65 to 1.1 for eight in ten. About a quarter of those were measured as diffusivities, which we multiplied by our own heat capacities. For 19 oxide and nitride films the median was 0.8 too, but that range was 0.5 to 1.6, and it predicted the changes between one laboratory's films no better than assuming none. In–Zn and In–Ga–Zn oxides read 0.45 to 0.75, and no oxide of Hf or Zr could be checked. Other temperatures are nearly unchecked, and the cold values can be much lower still, as Si₃N₄'s was at 100 K.", "at_300_k_w_per_m_k": 0.776, "along_x_y_and_z_at_300_k_w_per_m_k": [0.755, 0.812, 0.762], "by_temperature_w_per_m_k": {"100 K": 0.421, "150 K": 0.561, "200 K": 0.66, "250 K": 0.729, "300 K": 0.776, "400 K": 0.834, "500 K": 0.866, "600 K": 0.884}}, "dielectric_response": {"method": "Perturbation theory in r²SCAN+rVV10 by our DFT code, on a shifted 2×2×2 mesh, with the ions' part from the harmonic modes at Γ. One soft mode can dominate that part in a cell.", "known_error": "These weren't themselves checked against measurements. In 356 oxide cells both constants were a median 2% above those of a method in VASP, whose static constant erred by about 25% against measured oxides. That one was 1.6 to 1.8 times too high for five of nine films with much La or Zr, and only 0.4 to 0.6 of the four highest measured constants, those of Nb₂O₅, SrTa₂O₆, LaLuO₃ and a bismuth borate.", "electronic_dielectric_constant": 4.47, "static_dielectric_constant": 16.2, "mean_born_charges_e": {"In": 3.39, "O": -2.17, "Sn": 4.05, "W": 6.26}}, "notes_on_the_results": {"remarks": ["2 of the 6 melts showed Bragg peaks at first, and ended amorphous only when cooled again, faster."]}, "run_times": ["r²SCAN+rVV10 relaxation, perturbation theory with a field and Allen–Feldman sums in our DFT code (99 atoms): 676 s on 16 vCPUs (AMD EPYC)."]}